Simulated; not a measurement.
{"formula": "ScPtZn", "space_group": "Cmcm", "property": "core-level shift in X-ray photoemission", "of": {"line": "Zn 2p", "reference": "zinc, in space group 194"}, "method": {"name": "r²SCAN without spin–orbit coupling, with a core electron lifted to the Fermi level on one atom in a supercell of 36 atoms, and the valence electrons relaxed (ΔSCF). Our own script subtracts the reference crystal's result", "program": "VASP 6.6.1", "known_error": "In our tests on 43 lines of metals it missed the measured shifts by 0.3 eV on average, and Pd's and Pt's in intermetallics were about 0.6 too high."}, "notes": ["A positive shift is a higher binding energy than the reference's. The initial-state part is from the level's depth in the ground state, and the screening part is positive where the hole is screened less well than in the reference. Satellites, vibrations and surfaces are left out.", "The level's depth is from the crystal's own cell, and the screening part from two runs of the supercell with the same settings, with the hole and without. There the hole's atom is a species of its own, and the others may have softer PAW files.", "The reference was calculated at its measured structure."], "caution": "The crystal's structure or ground state is in some doubt; see the notes after the results.", "structure": {"cell": {"a": 4.232, "b": 9.251, "c": 5.241}, "sites": [["Sc", "4c", 0, 0.29, 0.25], ["Pt", "4c", 0, 0.599, 0.25], ["Zn", "4a", 0, 0, 0]], "relaxed_in": "r²SCAN", "starting_structure": "a calculated one from the Materials Project"}, "values": {"binding_energy_from_the_fermi_level_eV": 1021.38, "binding_energy_shift_eV": -0.42, "initial_state_part_eV": -0.4, "screening_part_eV": -0.02, "counted_from": "the Fermi level", "reference_counted_from": "the Fermi level"}, "ground_state": {"method": "r²SCAN", "program": "our DFT code", "energy_above_hull_meV_per_atom": 0, "magnetic_order": "none"}, "notes_on_the_results": {"notes": ["The remaining notes are on the crystal's structure and ground state.", "Learned potentials relaxed some other structures of this formula and put them higher, and DFT didn't calculate them, so one may still be lower."]}, "run_times": {"this_property": ["VASP, r²SCAN ground state with its core levels, 2 runs: 24 s (2 atoms, 8,750 k-points) and 3.5 min (6 atoms, 960 k-points) on 16 vCPUs (AMD EPYC).", "VASP, r²SCAN ΔSCF core-level binding energy from a ground state and a core-hole run, 2 runs (36 atoms): 4.3 min (4×4×4 k-mesh) and 6.8 min (45 k-points) on 16 vCPUs.", "Together these used 4.0 vCPU-hours.", "Its runs, timed or not, include those on its reference."]}}